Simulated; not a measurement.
{"formula": "La2RuIrB2N2", "space_group": "P-4m2", "property": "electric field gradients and quadrupole couplings", "method": {"name": "r²SCAN", "program": "dft", "known_error": "These runs use's own PAW data, which differ from the ground state's."}, "notes": ["The gradients are for atoms at rest. Vzz is the tensor's principal value of largest size. A coupling is the size of eQVzz/h, for the isotope's tabulated quadrupole moment Q (Stone, IAEA, INDC(NDS)-0833, 2021).", "Spin–orbit coupling is left out, which can move the gradients at and beside Ir. In our tests it moved some heavy elements' by next to nothing, and Bi's in Bi₂Se₃ by over half."], "caution": "Some of these results are doubtful; see the notes after them.", "structure": {"cell": {"a": 3.833, "c": 7.688}, "sites": [["La", "2g", 0, 0.5, 0.3288], ["Ru", "1a", 0, 0, 0], ["Ir", "1b", 0.5, 0.5, 0], ["B", "2g", 0, 0.5, 0.8493], ["N", "2g", 0, 0.5, 0.6564]], "relaxed_in": "r²SCAN", "starting_structure": "a calculated one from the Open Quantum Materials Database"}, "values": {"sites": {"La": {"Vzz_1e21_V_per_m2": -7.67, "asymmetry": 0.04, "isotope": "139La", "quadrupole_coupling_size_MHz": 38.2, "highest_NQR_line_MHz": 8.18}, "Ru": {"Vzz_1e21_V_per_m2": 13.6, "asymmetry": 0.0, "isotope": "101Ru", "quadrupole_coupling_size_MHz": 151, "highest_NQR_line_MHz": 45.3}, "Ir": {"Vzz_1e21_V_per_m2": 40.3, "asymmetry": 0.0, "Vzz_axis": "along c", "isotope": "191Ir", "quadrupole_coupling_size_MHz": 795, "highest_NQR_line_MHz": 398}, "B": {"Vzz_1e21_V_per_m2": -1.29, "asymmetry": 0.15, "isotope": "11B", "quadrupole_coupling_size_MHz": 1.27, "highest_NQR_line_MHz": 0.637}, "N": {"Vzz_1e21_V_per_m2": -0.59, "asymmetry": 0.09, "isotope": "14N", "quadrupole_coupling_size_MHz": 0.293, "highest_NQR_line_MHz": 0.226}}}, "ground_state": {"method": "r²SCAN", "program": "dft", "energy_above_hull_meV_per_atom": 8, "magnetic_order": "none"}, "notes_on_the_results": {"notes": ["By Löwdin's projections in the DFT code, Ir's d orbitals hold 7.88 electrons, and dxy + dx²−y² − (dxz + dyz)/2 − dz² is −0.20, with z along the axis of Vzz. These counts move charge from anions to cations, so they compare only between sites with like neighbours, and to about 0.03 electron. A positive imbalance makes Vzz more positive, but uneven p orbitals, which aren't counted, often outweigh it.", "The gradient at Ir is less sure than the known error says.", "At La, Ru, B and N, a coarser mesh of k-points may change the gradient by up to a quarter, or by 0.04 × 10²¹ V/m² where it is small."]}, "run_times": {"this_property": ["r²SCAN single point with electric field gradients (8 atoms, 3,388 k-points): 95 s on 4 vCPUs (Intel Xeon).", "r²SCAN single point with electric field gradients on a coarser k-mesh as a check (8 atoms, 1,620 k-points): 34 s on 4 vCPUs (Intel Xeon).", "r²SCAN single point (8 atoms, 810 k-points): 25 s on 4 vCPUs (AMD EPYC).", "Together these used 10 vCPU-minutes."]}}